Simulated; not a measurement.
{"formula": "La2Pt2Si", "space_group": "Immm", "property": "relaxed structure and formation energy", "method": {"name": "r²SCAN", "program": "our DFT code", "known_error": "On alloys and other crystals with few anions or none in our tests, it missed measured formation enthalpies by 0.05 eV per atom and volumes by 1.5% on average. Its competing phases and elements may have used any of our builds. Put on one zero, their energies agreed within 0.13 meV per atom in nine of ten, but about one magnetic run in fifty ended in another state."}, "notes": ["A learned potential took the relaxation's first steps, and DFT finished it. No distortion of lower symmetry was looked for, except any that an order of spins or orbitals brings, so the crystal may be unstable against one.", "The values with spin–orbit coupling rest on a further run, with no atom moved. All the others leave it out. In our tests on six compounds, our DFT code and VASP differed by 0.01 eV per atom on average in the coupling's effect on the formation energy.", "The hull is built from a list of measured and predicted phases of these elements, in the same method. Most of those were relaxed by a learned potential and then loosely by DFT, which in a few left the potential's cell as it was.", "In our tests the cohesive energies of 22 transition metals missed by 0.4 eV per atom on average, and a compound carries its elements' errors in proportion.", "The states at the Fermi level are averaged over about 0.1 eV.", "The formation energy is relative to double hcp La, fcc Pt and diamond Si.", "Our list of phases has no other structure of this formula, so none was compared."], "structure": {"cell": {"a": 4.397, "b": 5.613, "c": 9.03}, "sites": [["La", "4i", 0, 0, 0.3036], ["Pt", "4g", 0, 0.2529, 0], ["Si", "2b", 0, 0.5, 0.5]], "relaxed_in": "r²SCAN", "before_relaxation": {"source": "a guess, made by putting other elements into a known structure and scaling its cell", "space_group": "Immm", "cell": {"a": 4.306, "b": 5.545, "c": 9.352}, "sites": [["La", "4i", 0, 0, 0.3069], ["Pt", "4g", 0, 0.2453, 0], ["Si", "2b", 0, 0.5, 0.5]]}}, "values": {"formation_energy_eV_per_atom": -1.125, "energy_above_hull_meV_per_atom": 133, "cohesive_energy_eV_per_atom": 5.9, "band_gap_eV": 0.0, "states_at_fermi_level_per_eV_per_atom": 0.45, "unenhanced_sommerfeld_coefficient_mJ_per_K2_per_mol_of_atoms": 1.05, "density_g_per_cm3": 10.37, "volume_Å3_per_atom": 22.29, "magnetic_order": "none", "formation_energy_with_spin_orbit_eV_per_atom": -1.107, "band_gap_with_spin_orbit_eV": 0.0, "states_at_fermi_level_with_spin_orbit_per_eV_per_atom": 0.43, "dimensions_of_bonding": 3, "is_polar": false, "nearest_neighbours_Å": {"Pt–Si": 2.62, "La–Pt": 3.09}, "neighbours": {"La": "6 Pt (2 at 3.09 and 4 at 3.15 Å), 4 Si (2 at 3.32 and 2 at 3.51 Å) and 5 La (1 at 3.55 and 4 at 3.69 Å)", "Pt": "2 Si at 2.62 Å, 2 Pt at 2.77 and 2.84 Å and 6 La (2 at 3.09 and 4 at 3.15 Å)", "Si": "4 Pt at 2.62 Å and 8 La (4 at 3.32 and 4 at 3.51 Å) [icosahedron]"}, "lowest_mixture_of_other_formulas": [{"formula": "LaPtSi", "space_group": "I4_1md", "share_of_atoms": 0.6, "formation_energy_eV_per_atom": -1.249, "structure_is_from": "the Materials Project"}, {"formula": "LaPt", "space_group": "Cmcm", "share_of_atoms": 0.4, "formation_energy_eV_per_atom": -1.273, "structure_is_from": "the Materials Project"}], "energy_above_that_mixture_meV_per_atom": 133}, "notes_on_the_results": {"notes": ["No lower state came from starting with parallel or opposed spins."]}, "run_times": {"relaxation_and_ground_state": ["The learned potential PET-MAD, first guess at the structure, which DFT may not use (5 atoms): 11 s on 4 vCPUs (AMD EPYC).", "Our DFT code, r²SCAN single point, 10 runs: from 7 s (5 atoms, 300 k-points, light settings) to 22 s (10 atoms, 150 k-points, spin-polarised, light settings) on 4 vCPUs (AMD EPYC), summing to 2.0 min.", "Our DFT code, r²SCAN single point, 2 runs (10 atoms, 192 k-points, spin-polarised, light settings): 10 to 11 s each on 16 vCPUs (AMD EPYC).", "Our DFT code, r²SCAN relaxation (5 atoms, 320 k-points, 6 steps): 15 s on 4 vCPUs (AMD EPYC).", "Our DFT code, r²SCAN single point with band energies (5 atoms, 480 k-points, bands at 322 k-points): 21 s on 4 vCPUs (AMD EPYC).", "Our DFT code, r²SCAN single point with density of states (5 atoms, 245 k-points, 1,960-point k-mesh for the density of states): 13 s on 4 vCPUs (AMD EPYC).", "Our DFT code, r²SCAN+SOC single point with density of states (5 atoms, 245 k-points, 1,960-point k-mesh for the density of states): 23 s on 16 vCPUs (AMD EPYC).", "Together these used 24 vCPU-minutes."]}}